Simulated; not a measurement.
{"step": "Rh(acac)(cod)* → Rh(cyclo[CH2CH2CHCHCH2CHCHCH])(acac)* + H*", "covered_by": "CH3*, 4 in the cell, or 2.5 a nm²", "abbreviations": {"acac": "acetylacetonate, C5H7O2", "cod": "1,5-cyclooctadiene, C8H12"}, "face": "Rh(111)", "about": "Part of a network of reactions for the thermal atomic layer deposition of Rh on itself. The slab was cut from the crystal at rev-vdW-DF2's lattice (a = 3.811 Å), and is 6.6 Å thick, with its lowest 50% of atoms held. In rev-vdW-DF2's tests of this slab with Cl, CO and an adatom, a finer k-mesh than the energies' moved an energy of adsorption by up to 0.01 eV (0.6%), a wider cell (where the site was the same) by 0.04 eV (2.1%), and more held layers by 0.06 eV (3.0%), where the percentages are of those energies' mean size. The clean slab has no moment in rev-vdW-DF2, but r²SCAN+rVV10 has a magnetic state that is 3 meV an atom lower, which isn't used.", "method": "Plane-wave PAW DFT in our DFT code. rev-vdW-DF2 made the structures and vibrations, from starts that learned potentials proposed, and r²SCAN+rVV10, optB88-vdW and RPBE are single points on those structures. optB88-vdW is close kin to rev-vdW-DF2, so their agreement shows little. RPBE has no dispersion, so it binds large fragments too weakly, to the slab and to each other. A star marks what is adsorbed. Energies are electronic, with no zero-point energy unless they say so. PET-MAD ran with D3 dispersion. The slab is Rh100, with its lowest 50 atoms held, in a cell of 1.57 nm² by 25 Å, with a dipole correction. Its k-mesh is 2×2 shifted for structures and 3×3 for energies, which are extrapolated from a Gaussian smearing of 0.2 eV. Each energy had a search for lower electronic states. rev-vdW-DF2's also tested for a magnet, and the other methods have spin only where it found one. In a bond or a structure the slab's atoms are marked (s) and the layer's (l), and z is from the slab's highest atom under the layer alone. Atoms count as bonded within 1.22 times the sum of their covalent radii plus 0.1 Å, and hollows of different stacking aren't told apart. Wavenumbers are with the slab held still, so by the reduced mass the stretch of a bond to one of its atoms is too low, by up to about half where that atom is much the lighter. The layer is held still too, so the stretch of a heavy atom's bond to one of its light atoms can be several times too low. The layer's copies are spectators, and whatever the equation names is added to them. Every structure has that same count, which stay whole on the slab but are arranged anew, and its energy is taken against the layer alone, as its own search arranged it, which needn't be the lowest way. What is added can squeeze the spectators into the rest of a small cell, which can cost more than on a wide face at this coverage. Only a metal atom that is added, bare or in a complex, may bond to spectators, and not if one of its ligands is their like. Any other bond to one counts as another species, and so as another step. Whether such a layer would form, or last at a process's temperature, isn't tested here. Each reactant and product is at its lowest found, in a cell of its own with the whole layer. But Rh(acac)(cod)* was sought by landing the free molecule, so a lower form may lie behind a barrier. A path may pass through such a form, and the values still count from the given one.", "the_layer_alone_in_rev-vdW-DF2": {"copies_by_their_bonds": {"C to 3 Rh": 4}}, "search": "The learned potential PET-MAD began 18 scans and 40 guesses with the bonds half made, tried tops in 112 further arrangements of the spectators, and refined the lowest. DFT tried 3 of its lowest paths, and a lower one may exist. Moves between sites, of the spectators too, are taken to be faster than the step.", "known_errors": ["Against 15 barriers of small molecules on Ru, Rh, Ir and NiAl, derived from measurements (three are those of functionals that match molecular beams, one of them RPBE), the mean absolute error was 0.41 eV (46% of the mean size) in rev-vdW-DF2, 0.50 (55%) in r²SCAN+rVV10, 0.35 (39%) in optB88-vdW and 0.16 (18%) in RPBE. On average rev-vdW-DF2 put the 7 from the gas 0.56 eV (77%) too low, the 5 splittings on the surface 0.29 eV (31%) too low and the 3 recombinations 0.28 eV (22%) too high. In rev-vdW-DF2, 29 differences between them of over 0.2 eV (0.87 on average) were 58% off, and 86% had the right sign. So rev-vdW-DF2 missed our pass mark (0.2 eV and 25%, with differences under 50% off and 85% right in sign). RPBE met it. Trends between faces are barely tested. No measured case had a halogen, a precursor or a large ligand, or was on Mo or a silicide.", "In all 26 whole reactions that were checked against tabulated enthalpies (of metal halides, carbonyls and RuO₄), all four methods put the way from the gaseous precursor to the film too far uphill, by a mean 1.6 to 1.9 eV a molecule (47% to 57% of the mean size). Their spread doesn't show this error, and how it's shared among the steps is unknown.", "That check is of clean faces. Among spectators only two values were checked, water's binding among O on Ru and CO's barrier to burning among O on Rh (with 0.44 of a layer, against the measured 0.5), and the mean absolute error was 0.18 eV (20% of the mean size) in rev-vdW-DF2, 0.33 (37%) in r²SCAN+rVV10, 0.18 (21%) in optB88-vdW and 0.27 (30%) in RPBE. These are too few for a pass.", "A lower arrangement may exist. A fragment that is no step's reactant has seldom had such a start.", "Of 161 random states and tops on covered faces, a search twice as long from another seed found one lower by over 0.1 eV for 29 (18%), by 1.12 eV at most, and only a higher one for 25. It found one for 1 of the 2 that had none.", "In 14 random cases with no spin in the narrower cells, VASP's r²SCAN+rVV10 gave the saddles' heights over their two ends within 0.008 eV of this program's on average (1.0% of their mean size), and 0.04 eV at worst."], "outcome": "The top is a saddle that was converged on DFT's forces, with a negative curvature along its mode. DFT relaxations from its two sides gave the structures before and after it. Those could stop at 0.05 eV/Å, so either may be a shelf and no true minimum.", "top_above_the_reactants_eV": {"covered": {"rev-vdW-DF2": 0.88, "r²SCAN+rVV10": 0.83, "optB88-vdW": 1.05, "RPBE": 1.29, "range": "0.46 eV, 45% of their mean size (0.22 eV without RPBE)"}, "clean": {"rev-vdW-DF2": 0.74, "r²SCAN+rVV10": 0.71, "optB88-vdW": 0.89, "RPBE": 1.06}}, "top_above_the_free_molecule_eV": {"covered": {"rev-vdW-DF2": -1.63, "r²SCAN+rVV10": -2.12, "optB88-vdW": -2.07, "RPBE": 1.59, "range": "3.71 eV, 200% of their mean size (0.49 eV without RPBE)", "signs": "differ, but only by RPBE's"}, "clean": {"rev-vdW-DF2": -1.95, "r²SCAN+rVV10": -2.67, "optB88-vdW": -1.85, "RPBE": 1.56}}, "rise_of_the_top_from_the_clean_face_eV": {"rev-vdW-DF2": 0.32, "r²SCAN+rVV10": 0.55, "optB88-vdW": -0.22, "RPBE": 0.03, "range": "0.77 eV, 275% of their mean size (0.77 eV without RPBE)", "signs": "differ"}, "rates": {"about": "By transition-state theory, at kT/h over the highest in free energy of the top and the two sides, with no tunnelling, diffusion or count of equivalent paths. Where two fragments meet, a constant is per site, and is to be multiplied by both coverages. The adsorbate's atoms vibrate harmonically on a rigid slab, with imaginary modes and those under 50 cm⁻¹ raised to that, which understates the entropy of what is loosely bound. They leave out the layer's own vibrations and the entropy of its arrangements. The products apart have no energy here, so no rise to them is counted.", "°C": [200, 300, 400], "forward": {"rev-vdW-DF2_zero_point_change_to_the_top_eV": -0.19, "rev-vdW-DF2_prefactor_over_the_top_at_300_°C_per_s": "3.4e+12", "log10_rate_constant_per_s": {"rev-vdW-DF2": [5.0, 6.4, 7.4], "r²SCAN+rVV10": [5.6, 6.8, 7.7], "optB88-vdW": [3.3, 4.9, 6.1], "RPBE": [0.7, 2.8, 4.3], "range": [4.9, 4.0, 3.4], "range_without_RPBE": [2.3, 1.9, 1.6]}}, "from_the_gas": {"about": "Of an ideal gas that is trapped at every collision, and then either leaves or takes this step, on 15 sites a nm². It assumes a free way to where the path begins, which may be a ready hole in the layer, so the real chance may be orders of magnitude lower.", "collisions_per_site_and_s_at_10_Pa": [4600.0, 4200.0, 3800.0], "log10_chance_per_collision_if_the_way_in_is_free": {"rev-vdW-DF2": [0.0, 0.0, 0.0], "r²SCAN+rVV10": [0.0, 0.0, 0.0], "optB88-vdW": [0.0, 0.0, 0.0], "RPBE": [-22.6, -20.0, -18.1], "range": [22.6, 20.0, 18.1], "range_without_RPBE": [0.0, 0.0, 0.0]}}}, "in_rev-vdW-DF2": {"apart": {"Rh(acac)(cod)*": "Rh to 2 Rh; C to 1 Rh (×3); O to 1 Rh (×2)"}, "along_the_path": {"before": {"eV_against_the_top_on_the_structures_mesh": -0.89, "parting_C23–H24_Å": 1.12, "bonded": "Rh to 2 Rh; C to 1 Rh (×3); O to 1 Rh (×2)"}, "top": {"eV_against_the_top_on_the_structures_mesh": 0.0, "parting_C23–H24_Å": 1.52, "bonded": "Rh to 2 Rh; C to 1 Rh (×4); O to 1 Rh (×2); H to 1 Rh (×2)"}, "after": {"eV_against_the_top_on_the_structures_mesh": -0.76, "parting_C23–H24_Å": 2.54, "bonded": "Rh to 2 Rh; C to 1 Rh (×4); O to 1 Rh (×2); H to 3 Rh; H to 1 Rh"}}, "at_the_top": {"bonds_to_the_slab_Å": {"Rh1–Rh(s)": [2.84, 2.85], "C6–Rh(s)": [2.19], "O7–Rh(s)": [2.17], "C8–Rh(s)": [2.18], "C10–Rh(s)": [2.13], "O15–Rh(s)": [2.13], "C23–Rh(s)": [2.32], "H24–Rh(s)": [1.61], "H27–Rh(s)": [1.98]}, "own_bonds_Å": {"C2–C6": 1.51, "Rh1–O7": 2.11, "C6–O7": 1.37, "C6–C8": 1.44, "C8–C10": 1.47, "C10–C11": 1.52, "Rh1–O15": 2.13, "C10–O15": 1.39, "Rh1–C16": 2.12, "Rh1–C18": 2.13, "C16–C18": 1.42, "C18–C20": 1.52, "C20–C23": 1.54, "Rh1–C26": 2.13, "C23–C26": 1.51, "Rh1–C28": 2.1, "C26–C28": 1.43, "C28–C30": 1.52, "C16–C33": 1.51, "C30–C33": 1.53}, "bader_charge_e": -0.4, "bader_charges_e": {"Rh1": 0.64, "C2": 0.03, "C6": 0.5, "O7": -1.02, "C8": -0.09, "C10": 0.45, "C11": 0.03, "O15": -1.0, "C16": -0.07, "C18": -0.1, "C20": 0.04, "C23": -0.08, "C26": -0.11, "C28": -0.07, "C30": 0.05, "C33": 0.06}, "work_function_eV": {"the_layer_alone": 4.51, "with_it": 4.0}, "wavenumbers_cm-1": "917i 52 80 93 96 112 121 125 167 170 185 192 233 241 245 248 255 261 291 322 331 345 372 376 394 400 410 421 457 488 493 520 543 558 585 641 676 693 766 792 807 823 826 853 854 867 886 902 932 943 971 988 990 990 996 1020 1028 1051 1071 1130 1139 1150 1170 1176 1189 1202 1208 1228 1244 1262 1283 1300 1319 1335 1344 1346 1379 1388 1394 1396 1409 1415 1418 1421 1442 1450 1950 2600 2788 2834 2877 2890 2897 2903 2919 2932 2948 2960 2976 2988 3013 3017 3022 3025 3028", "to_the_nearest_spectators_Å": ["H19–H(l) 2.42", "O7–H(l) 2.50", "H27–C(l) 2.68"], "structure_Å": "Rh1 0.00 0.00 2.44; C2 -1.99 3.76 2.88; H3 -1.67 3.62 3.93; H4 -1.31 4.51 2.43; H5 -3.01 4.16 2.86; C6 -1.88 2.43 2.16; O7 -0.58 2.00 2.09; C8 -3.05 1.59 2.13; H9 -3.95 2.06 2.56; C10 -3.16 0.12 2.04; C11 -4.09 -0.54 3.04; H12 -3.64 -0.50 4.05; H13 -4.24 -1.60 2.77; H14 -5.07 -0.05 3.06; O15 -1.97 -0.59 1.90; C16 1.20 0.79 4.00; H17 0.95 1.86 4.07; C18 2.03 0.43 2.91; H19 2.39 1.27 2.29; C20 2.94 -0.79 2.87; H21 3.39 -0.95 3.87; H22 3.80 -0.55 2.21; C23 2.25 -2.09 2.41; H24 2.75 -3.18 1.48; H25 2.57 -2.91 3.08; C26 0.74 -2.00 2.49; H27 0.18 -2.76 1.89; C28 0.07 -1.68 3.71; H29 -0.97 -2.01 3.79; C30 0.81 -1.47 5.02; H31 0.23 -1.93 5.84; H32 1.78 -2.00 4.99; C33 1.02 0.03 5.29; H34 1.87 0.20 5.96; H35 0.13 0.43 5.80; Rh(s) -1.34 -0.07 -0.07; Rh(s) 1.37 0.03 -0.04; Rh(s) -2.70 2.38 0.13; Rh(s) 0.00 2.33 0.03; Rh(s) -4.02 0.01 0.09; Rh(s) 2.69 -2.30 0.14; Rh(s) 0.01 -2.35 -0.04; H(l) 4.41 2.57 2.57; H(l) 1.09 3.80 2.56; C(l) -1.45 -4.87 2.17"}}, "notes": ["In RPBE the reactant lies above the free molecule at this structure, so barriers and rates from that state mean little there."], "doubts": ["The barrier to getting through the layer from the gas has no estimate here, and may be what limits this step."], "run_times": ["a search for a fragment's layers with the learned potential PET-MAD (200 atoms): 8,396 s on 16 vCPUs (Intel Xeon).", "anneals by molecular dynamics, and relaxations with a learned potential, and not DFT (116 atoms): 115 s on one shared H100.", "relaxations with a learned potential, and not DFT (116 atoms): 1 s on one shared H100.", "rev-vdW-DF2 relaxation of a slab in our DFT code, 5 runs (116 atoms): 98 to 978 s each on 16 vCPUs (AMD EPYC, Intel Xeon).", "rev-vdW-DF2 single point on a slab in our DFT code, with a search for lower electronic states, 4 runs (116 to 151 atoms): 235 to 1,912 s each on 16 vCPUs (AMD EPYC, Intel Xeon).", "a search for a fragment's poses with the learned potential PET-MAD (135 atoms): 2,110 s on 16 vCPUs (AMD EPYC).", "a search for a step's saddles with the learned potential PET-MAD, 2 runs (135 to 151 atoms): 2,086 to 2,109 s each on 16 vCPUs (AMD EPYC, Intel Xeon).", "a search for a fragment's poses among spectators with the learned potential PET-MAD (151 atoms): 2,596 s on 16 vCPUs (AMD EPYC).", "rev-vdW-DF2 search for a saddle and its ends in our DFT code, with the learned potential PET-MAD choosing the steps (151 atoms): 3,114 s on 16 vCPUs (AMD EPYC).", "r²SCAN+rVV10 single point on a slab in our DFT code, with a search for lower electronic states, 2 runs (116 to 151 atoms): 561 to 2,014 s each on 16 vCPUs (AMD EPYC, Intel Xeon).", "optB88-vdW single point on a slab in our DFT code, with a search for lower electronic states, 2 runs (116 to 151 atoms): 125 to 151 s each on 16 vCPUs (AMD EPYC).", "RPBE single point on a slab in our DFT code, with a search for lower electronic states, 2 runs (116 to 151 atoms): 130 to 366 s each on 16 vCPUs (AMD EPYC, Intel Xeon).", "rev-vdW-DF2 force constants of an adsorbate by finite differences in our DFT code, 6 runs (151 atoms): 1,698 to 4,297 s each on 16 vCPUs (AMD EPYC, Intel Xeon)."]}